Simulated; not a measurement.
{"material": "BiInO₃/Ba₀.₅Sr₀.₅ZrO₃ on BiInO₃(001)", "family": "junctions of perovskite oxides", "design": {"substrate": "BiInO3", "face": "001", "first": "BiInO3", "second": "Ba0.5Sr0.5ZrO3"}, "junction": "BiInO₃/Ba₀.₅Sr₀.₅ZrO₃ on BiInO₃(001)", "structure": "perovskite", "substrate": "BiInO₃", "face": "(001)", "method": {"program": "dft", "version": "0.2.0 for most permittivities and relaxations of superlattices", "settings": "PAW at 520 eV. Each layer is relaxed in r²SCAN as a strained bulk crystal. Its band edges are those of a dielectric-dependent hybrid, which is PBE0 with its share of exact exchange set once to the inverse of the layer's electronic permittivity in r²SCAN. r²SCAN adds the shifts from a finer k-mesh and from spin–orbit coupling. The potentials at the atoms of an r²SCAN superlattice line up the two layers, whose middles are held while the interfaces relax, and the barriers are the mean of its two interfaces'."}, "check_against_measurements": {"summary": "The barrier for holes was compared with five measured junctions (Schafranek et al., 2011; Treske et al., 2015; Baniecki et al., 2017; Kim et al., 2019; Hoffmann et al., 2026), which are too few for a verdict. Two of the five are photoemission values that their authors think 0.3 and 0.4 eV too small, and two more junctions were left out since laboratories disagree. Its mean error was 0.58 eV in a value, more than the measured values' mean size of 0.34 eV, and 0.43 eV in a change between two junctions, which beats predicting no change (0.73 eV) only through one of the five. Two barriers calculated as 1.1 eV were measured as 0.16 and 0.30 eV, and one calculated as −0.54 eV as 0.15 eV. HSE06, which hadn't been chosen beforehand, did better on the same five, with 0.37 eV in a value and 0.16 eV in a change. The barrier for electrons did worse than predicting no change, with a mean error of 1.2 eV on six junctions, whose values were derived from valence offsets and gaps, or from tunnelling fits that their authors call underestimates (Kim et al., 2017 and 2019; Cho et al., 2021). Alloys and the gaps are unchecked.", "properties": {"barrier for holes": {"bar": "missed, with too few cases, an error in a change of 0.43 eV, against a bar of 0.35 and 0.73 for predicting no change, and an error in a value of 0.58 eV, against a bar of 0.17", "least_change_taken_as_resolved": "0.75 eV"}}, "failed": {"barrier for electrons": "an error in a change of 0.83 eV, against a bar of 0.13 and 0.27 for predicting no change"}}, "warnings": "An alloy is one small ordered cell, the interfaces are undoped, and the atoms don't vibrate. Whether a layer could be grown, or would relax its strain, separate or take another structure, is untested. Each bulk layer keeps a centre of inversion, so a ferroelectric is calculated unpolarised. The superlattice's free planes can polarise. In five junctions with a titanate, barring their moves in the plane changed the r²SCAN line-up by up to 0.05 eV. Relaxed in the DFT code's r²SCAN, eleven alloys' lattice constants lay from 0.1% below to 0.8% above the interpolated ones, so an alloy's strains can be out by that much. Two B cations in equal amounts are in rock-salt order, whose gap may be far from a random alloy's. The layers share an AO plane at one interface and a BO₂ plane at the other, and the barriers are the mean of the two. Those planes leave no charge even where the cations' valences differ, so any electron gas is left out.", "definitions": "The barrier for electrons is the second layer's conduction edge less the first's, and that for holes is the first's valence edge less the second's. Of the four methods, the last is the result, and the only one that the check against measurements speaks of. The substrate only sets the lattice in the plane. Strain is positive under tension, against a lattice that in an alloy is interpolated linearly between calculated ones.", "barriers_from_the_first_layer_into_the_second_eV": {"r²SCAN": {"electrons": 0.345, "holes": 0.673}, "HSE06": {"electrons": 0.422, "holes": 0.897}, "dielectric-dependent hybrid": {"electrons": 0.606, "holes": 1.145}, "that hybrid with spin–orbit coupling": {"electrons": 0.984, "holes": 1.121}}, "calculated_alignment": "straddling (type I)", "layers": [{"material": "BiInO₃", "is_an_ordered_model_of_an_alloy": false, "strains_along_the_cell_vectors_in_the_plane_percent": [0.0, 0.0], "principal_strains_in_the_plane_percent": [0.0, 0.0], "strain_along_the_growth_percent": -0.2, "mean_bonds_A": {"In–O": 2.182}, "mean_B_O_B_angles_degrees": {"in the plane": 140.2, "across the plane": 137.7}, "electronic_permittivity_r2scan": 5.78, "share_of_exact_exchange": 0.173, "orbitals_of_the_edges_r2scan": {"valence": {"O 2p": 0.772, "In 4d": 0.006, "Bi 6s": 0.2, "Bi 6p": 0.021}, "conduction": {"O 2s": 0.158, "O 2p": 0.066, "In 5s": 0.282, "In 5p": 0.054, "Bi 6s": 0.019, "Bi 6p": 0.42}}, "gap_eV": {"r²SCAN": 3.014, "HSE06": 3.686, "dielectric-dependent hybrid": 3.809, "that hybrid with spin–orbit coupling": 3.432}, "structure_before_relaxing_A": {"symbols": ["O", "O", "O", "O", "O", "O", "O", "O", "O", "O", "O", "O", "In", "In", "In", "In", "Bi", "Bi", "Bi", "Bi"], "cell": [[5.792, 0.0, 0.0], [0.0, 5.792, 0.0], [0.0, 0.0, 8.191]], "positions": [[1.3032, 1.5928, -0.204778], [4.1992, 1.3032, 0.204778], [1.5928, 4.4888, -0.204778], [4.4888, 4.1992, 0.204778], [0.289596, 0.0, 2.04775], [2.606404, 2.896, 2.04775], [1.3032, 1.5928, 4.300278], [4.1992, 1.3032, 3.890722], [1.5928, 4.4888, 4.300278], [4.4888, 4.1992, 3.890722], [-0.289596, 0.0, 6.14325], [3.185596, 2.896, 6.14325], [0.0, 0.0, 0.0], [2.896, 2.896, 0.0], [0.0, 0.0, 4.0955], [2.896, 2.896, 4.0955], [2.896, 0.0, 2.04775], [0.0, 2.896, 2.04775], [2.896, 0.0, 6.14325], [0.0, 2.896, 6.14325]]}, "structure_after_relaxing_A": {"symbols": ["O", "O", "O", "O", "O", "O", "O", "O", "O", "O", "O", "O", "In", "In", "In", "In", "Bi", "Bi", "Bi", "Bi"], "cell": [[5.792, 0.0, 0.0], [0.0, 5.792, 0.0], [0.0, 0.0, 8.174928]], "positions": [[1.026918, 1.819899, 7.691001], [3.922918, 1.076101, 0.483927], [1.869082, 4.715899, 7.691001], [4.765082, 3.972101, 0.483927], [0.757773, 0.227139, 2.043732], [2.138227, 3.123139, 2.043732], [1.026918, 1.819899, 4.571391], [3.922918, 1.076101, 3.603537], [1.869082, 4.715899, 4.571391], [4.765082, 3.972101, 3.603537], [5.034227, -0.227139, 6.131196], [3.653773, 2.668861, 6.131196], [-0.0, 0.0, -0.0], [2.896, 2.896, -0.0], [0.0, 0.0, 4.087464], [2.896, 2.896, 4.087464], [2.942286, -0.217598, 2.043732], [-0.046286, 2.678402, 2.043732], [2.849714, 0.217598, 6.131196], [0.046286, 3.113598, 6.131196]]}}, {"material": "Ba₀.₅Sr₀.₅ZrO₃", "is_an_ordered_model_of_an_alloy": true, "strains_along_the_cell_vectors_in_the_plane_percent": [-1.5, -1.5], "principal_strains_in_the_plane_percent": [-1.5, -1.5], "strain_along_the_growth_percent": 1.67, "mean_bonds_A": {"Zr–O": 2.093}, "mean_B_O_B_angles_degrees": {"in the plane": 159.1, "across the plane": 178.1}, "electronic_permittivity_r2scan": 4.38, "share_of_exact_exchange": 0.228, "orbitals_of_the_edges_r2scan": {"valence": {"O 2p": 0.994}, "conduction": {"O 2p": 0.023, "Zr 4d": 0.976}}, "gap_eV": {"r²SCAN": 4.031, "HSE06": 5.005, "dielectric-dependent hybrid": 5.561, "that hybrid with spin–orbit coupling": 5.537}, "structure_before_relaxing_A": {"symbols": ["O", "O", "O", "O", "O", "O", "O", "O", "O", "O", "O", "O", "Zr", "Zr", "Zr", "Zr", "Ba", "Sr", "Ba", "Sr"], "cell": [[5.792, 0.0, 0.0], [0.0, 5.792, 0.0], [0.0, 0.0, 8.390571]], "positions": [[1.3032, 1.5928, -0.209779], [4.1992, 1.3032, 0.209779], [1.5928, 4.4888, -0.209779], [4.4888, 4.1992, 0.209779], [0.28958, 0.0, 2.097643], [2.60642, 2.896, 2.097643], [1.5928, 1.3032, 4.405064], [4.4888, 1.5928, 3.985507], [1.3032, 4.1992, 4.405064], [4.1992, 4.4888, 3.985507], [-0.28958, 0.0, 6.292928], [3.18558, 2.896, 6.292928], [0.0, 0.0, 0.0], [2.896, 2.896, 0.0], [0.0, 0.0, 4.195286], [2.896, 2.896, 4.195286], [2.896, 0.0, 2.097643], [0.0, 2.896, 2.097643], [2.896, 0.0, 6.292928], [0.0, 2.896, 6.292928]]}, "structure_after_relaxing_A": {"symbols": ["O", "O", "O", "O", "O", "O", "O", "O", "O", "O", "O", "O", "Zr", "Zr", "Zr", "Zr", "Ba", "Sr", "Ba", "Sr"], "cell": [[5.792, 0.0, 0.0], [0.0, 5.792, 0.0], [0.0, -0.005831, 8.45361]], "positions": [[1.162487, 1.727755, 8.428254], [4.097516, 1.201563, 0.019065], [1.694484, 4.584606, 8.434545], [4.629513, 4.058414, 0.025356], [0.02671, -0.001458, 2.113402], [2.850861, 2.894542, 2.113402], [1.694484, 1.198648, 4.24587], [4.629513, 1.73067, 4.201449], [1.162487, 4.055499, 4.252161], [4.097516, 4.587521, 4.20774], [5.76529, -0.004373, 6.340207], [2.941139, 2.891627, 6.340207], [-0.0, 0.0, -0.0], [2.896, 2.896, -0.0], [-0.0, -0.002915, 4.226805], [2.896, 2.893085, 4.226805], [2.896157, -0.001458, 2.113402], [0.015213, 2.894542, 2.113402], [2.895843, -0.004373, 6.340207], [-0.015213, 2.891627, 6.340207]]}}], "superlattice": {"thicknesses_A": {"Ba₀.₅Sr₀.₅ZrO₃": 23.2, "BiInO₃": 26.6}, "atoms_held": [1, 3, 6, 8, 11, 14, 17, 20, 23, 26, 29, 31, 34, 36, 39, 42, 45, 48, 51, 53, 56, 59, 63, 66, 70, 73, 76, 79, 82, 85, 89, 92, 95, 98, 102, 105, 108, 111, 115, 118], "structure_before_relaxing_A": {"symbols": ["O", "O", "O", "O", "O", "O", "O", "O", "O", "O", "O", "O", "O", "O", "O", "O", "O", "O", "O", "O", "O", "O", "O", "O", "O", "O", "O", "O", "O", "O", "O", "O", "O", "Zr", "Zr", "Zr", "Zr", "Zr", "Zr", "Zr", "Zr", "Zr", "Zr", "Zr", "Ba", "Ba", "Ba", "Sr", "Sr", "Sr", "Ba", "Ba", "Sr", "Sr", "Sr", "O", "O", "O", "O", "O", "O", "O", "O", "O", "O", "O", "O", "O", "O", "O", "O", "O", "O", "O", "O", "O", "O", "O", "O", "O", "O", "O", "O", "O", "O", "O", "O", "O", "O", "O", "O", "O", "O", "O", "In", "In", "In", "In", "In", "In", "In", "In", "In", "In", "In", "In", "In", "Bi", "Bi", "Bi", "Bi", "Bi", "Bi", "Bi", "Bi", "Bi", "Bi", "Bi", "Bi", "Bi"], "cell": [[5.792, 0.0, 0.0], [0.0, 5.792, 0.0], [0.0, -0.016035, 49.815943]], "positions": [[1.162487, 1.717551, 49.790588], [1.162487, 1.727755, 8.428254], [1.162487, 1.721924, 16.881864], [4.097516, 1.195732, 8.472675], [4.097516, 1.189901, 16.926285], [1.694484, 4.574402, 49.796879], [1.694484, 4.584606, 8.434545], [1.694484, 4.578775, 16.888155], [4.629513, 4.052583, 8.478966], [4.629513, 4.046752, 16.932576], [0.02671, 5.790542, 2.113402], [0.02671, 5.784711, 10.567012], [0.02671, 5.77888, 19.020622], [2.850861, 2.894542, 2.113402], [2.850861, 2.888711, 10.567012], [2.850861, 2.88288, 19.020622], [1.694484, 1.198648, 4.24587], [1.694484, 1.192817, 12.69948], [1.694484, 1.186986, 21.15309], [4.629513, 1.73067, 4.201449], [4.629513, 1.724839, 12.655059], [4.629513, 1.719008, 21.108669], [1.162487, 4.055499, 4.252161], [1.162487, 4.049668, 12.705771], [1.162487, 4.043837, 21.159381], [4.097516, 4.587521, 4.20774], [4.097516, 4.58169, 12.66135], [4.097516, 4.575859, 21.11496], [5.76529, 5.787627, 6.340207], [5.76529, 5.781796, 14.793817], [2.941139, 2.891627, 6.340207], [2.941139, 2.885796, 14.793817], [2.941139, 2.879965, 23.247427], [-0.0, -0.0, 0.0], [-0.0, 5.786169, 8.45361], [-0.0, 5.780338, 16.90722], [2.896, 2.890169, 8.45361], [2.896, 2.884338, 16.90722], [-0.0, 5.789085, 4.226805], [-0.0, 5.783254, 12.680415], [-0.0, 5.777423, 21.134025], [2.896, 2.893085, 4.226805], [2.896, 2.887254, 12.680415], [2.896, 2.881423, 21.134025], [2.896157, 5.790542, 2.113402], [2.896157, 5.784711, 10.567012], [2.896157, 5.77888, 19.020622], [0.015213, 2.894542, 2.113402], [0.015213, 2.888711, 10.567012], [0.015213, 2.88288, 19.020622], [2.895843, 5.787627, 6.340207], [2.895843, 5.781796, 14.793817], [5.776787, 2.891627, 6.340207], [5.776787, 2.885796, 14.793817], [5.776787, 2.879965, 23.247427], [1.026918, 1.803864, 24.807232], [1.026918, 1.803864, 32.98216], [1.026918, 1.803864, 41.157088], [3.922918, 1.060066, 25.775086], [3.922918, 1.060066, 33.950014], [3.922918, 1.060066, 42.124942], [3.922918, 1.076101, 0.483927], [1.869082, 4.699864, 24.807232], [1.869082, 4.699864, 32.98216], [1.869082, 4.699864, 41.157088], [4.765082, 3.956066, 25.775086], [4.765082, 3.956066, 33.950014], [4.765082, 3.956066, 42.124942], [4.765082, 3.972101, 0.483927], [0.757773, 0.211104, 27.334891], [0.757773, 0.211104, 35.50982], [0.757773, 0.211104, 43.684748], [2.138227, 3.107104, 27.334891], [2.138227, 3.107104, 35.50982], [2.138227, 3.107104, 43.684748], [1.026918, 1.803864, 29.86255], [1.026918, 1.803864, 38.037478], [1.026918, 1.803864, 46.212407], [3.922918, 1.060066, 28.894697], [3.922918, 1.060066, 37.069624], [3.922918, 1.060066, 45.244552], [1.869082, 4.699864, 29.86255], [1.869082, 4.699864, 38.037478], [1.869082, 4.699864, 46.212407], [4.765082, 3.956066, 28.894697], [4.765082, 3.956066, 37.069624], [4.765082, 3.956066, 45.244552], [5.034227, 5.548826, 23.247427], [5.034227, 5.548826, 31.422356], [5.034227, 5.548826, 39.597283], [5.034227, 5.548826, 47.772212], [3.653773, 2.652826, 31.422356], [3.653773, 2.652826, 39.597283], [3.653773, 2.652826, 47.772212], [0.0, 5.775965, 25.29116], [0.0, 5.775965, 33.466088], [0.0, 5.775965, 41.641015], [2.896, 2.879965, 25.29116], [2.896, 2.879965, 33.466088], [2.896, 2.879965, 41.641015], [2.896, 2.896, 0.0], [0.0, 5.775965, 29.378624], [0.0, 5.775965, 37.553552], [0.0, 5.775965, 45.728479], [2.896, 2.879965, 29.378624], [2.896, 2.879965, 37.553552], [2.896, 2.879965, 45.728479], [2.942286, 5.558367, 27.334891], [2.942286, 5.558367, 35.50982], [2.942286, 5.558367, 43.684748], [5.745714, 2.662367, 27.334891], [5.745714, 2.662367, 35.50982], [5.745714, 2.662367, 43.684748], [2.849714, 0.201563, 23.247427], [2.849714, 0.201563, 31.422356], [2.849714, 0.201563, 39.597283], [2.849714, 0.201563, 47.772212], [0.046286, 3.097563, 31.422356], [0.046286, 3.097563, 39.597283], [0.046286, 3.097563, 47.772212]]}, "structure_after_relaxing_A": {"symbols": ["O", "O", "O", "O", "O", "O", "O", "O", "O", "O", "O", "O", "O", "O", "O", "O", "O", "O", "O", "O", "O", "O", "O", "O", "O", "O", "O", "O", "O", "O", "O", "O", "O", "Zr", "Zr", "Zr", "Zr", "Zr", "Zr", "Zr", "Zr", "Zr", "Zr", "Zr", "Ba", "Ba", "Ba", "Sr", "Sr", "Sr", "Ba", "Ba", "Sr", "Sr", "Sr", "O", "O", "O", "O", "O", "O", "O", "O", "O", "O", "O", "O", "O", "O", "O", "O", "O", "O", "O", "O", "O", "O", "O", "O", "O", "O", "O", "O", "O", "O", "O", "O", "O", "O", "O", "O", "O", "O", "O", "In", "In", "In", "In", "In", "In", "In", "In", "In", "In", "In", "In", "In", "Bi", "Bi", "Bi", "Bi", "Bi", "Bi", "Bi", "Bi", "Bi", "Bi", "Bi", "Bi", "Bi"], "cell": [[5.792, 0.0, 0.0], [0.0, 5.792, 0.0], [0.0, -0.016035, 49.815943]], "positions": [[1.125094, 1.737868, 49.580197], [1.162487, 1.727755, 8.428254], [1.152775, 1.716586, 16.773889], [4.097516, 1.195732, 8.472675], [4.120265, 1.230581, 17.010639], [1.753715, 4.704843, 49.375248], [1.694484, 4.584606, 8.434545], [1.676579, 4.573748, 16.817103], [4.629513, 4.052583, 8.478966], [4.574335, 4.086129, 17.025145], [0.16317, 5.731886, 2.104932], [0.02671, 5.784711, 10.567012], [0.218886, 5.856726, 19.019401], [2.620668, 2.995428, 2.144942], [2.850861, 2.888711, 10.567012], [2.582299, 2.88406, 19.025079], [1.657109, 1.206191, 4.272977], [1.694484, 1.192817, 12.69948], [1.311001, 1.588647, 21.379782], [4.566802, 1.680249, 4.104525], [4.629513, 1.724839, 12.655059], [4.252794, 1.330864, 20.848066], [1.141081, 4.056621, 4.39666], [1.162487, 4.049668, 12.705771], [1.59883, 4.472845, 21.455983], [4.106456, 4.558269, 4.169395], [4.097516, 4.58169, 12.66135], [4.556347, 4.133982, 20.782831], [5.716639, 5.854043, 6.340713], [5.76529, 5.781796, 14.793817], [3.002318, 2.874475, 6.339206], [2.941139, 2.885796, 14.793817], [3.401834, 2.651481, 23.179579], [-0.048358, 0.070879, 0.030285], [0.0, 5.786169, 8.45361], [0.010596, 5.768456, 16.918432], [2.896, 2.890169, 8.45361], [2.855104, 2.873384, 16.91476], [-0.007681, 5.773384, 4.244253], [0.0, 5.783254, 12.680415], [-0.017057, 5.788957, 21.135552], [2.864906, 2.893396, 4.21893], [2.896, 2.887254, 12.680415], [2.9292, 2.91471, 21.112988], [2.874994, 5.786808, 2.131527], [2.896157, 5.784711, 10.567012], [2.91226, 5.72446, 19.040925], [0.033795, 2.883061, 2.203086], [0.015213, 2.888711, 10.567012], [-0.017361, 2.764568, 18.980078], [2.887563, 5.779981, 6.339852], [2.895843, 5.781796, 14.793817], [5.735745, 2.847682, 6.365322], [5.776787, 2.885796, 14.793817], [5.852451, 3.059213, 23.10159], [1.282025, 1.633272, 24.690019], [1.026918, 1.803864, 32.98216], [1.043609, 1.80015, 41.140015], [3.910405, 0.983146, 25.508297], [3.922918, 1.060066, 33.950014], [3.958305, 1.077214, 42.154702], [4.098566, 1.160186, 0.229354], [1.923863, 4.732804, 24.960719], [1.869082, 4.699864, 32.98216], [1.876889, 4.693685, 41.144748], [4.799624, 3.921041, 25.756117], [4.765082, 3.956066, 33.950014], [4.792277, 3.945111, 42.098744], [4.840765, 3.948091, 0.17471], [0.749639, 0.20414, 27.323867], [0.757773, 0.211104, 35.50982], [0.792496, 0.215301, 43.672014], [2.178675, 3.154525, 27.34723], [2.138227, 3.107104, 35.50982], [2.150855, 3.106883, 43.680402], [1.061119, 1.807173, 29.863336], [1.026918, 1.803864, 38.037478], [1.293823, 1.605361, 46.411548], [4.013187, 1.13547, 28.762121], [3.922918, 1.060066, 37.069624], [3.993691, 1.052079, 45.286792], [1.90606, 4.719192, 29.84298], [1.869082, 4.699864, 38.037478], [1.949848, 4.722985, 46.117586], [4.821374, 3.945668, 28.913771], [4.765082, 3.956066, 37.069624], [4.809214, 3.946576, 45.217052], [5.218283, 5.614606, 23.190061], [5.036624, 5.55388, 31.409837], [5.034227, 5.548826, 39.597283], [5.217326, 5.487233, 47.768127], [3.669845, 2.656768, 31.420831], [3.653773, 2.652826, 39.597283], [3.606897, 2.709359, 47.755973], [0.043301, 5.766216, 25.245075], [0.0, 5.775965, 33.466088], [0.01502, 5.781745, 41.641202], [2.918539, 2.910986, 25.271566], [2.896, 2.879965, 33.466088], [2.90072, 2.87452, 41.640677], [2.921344, 2.95086, 0.01462], [0.001566, 5.798611, 29.36371], [0.0, 5.775965, 37.553552], [0.059092, 5.775337, 45.71756], [2.926685, 2.875527, 29.378492], [2.896, 2.879965, 37.553552], [2.915269, 2.876963, 45.723319], [2.88707, 5.522365, 27.222938], [2.942286, 5.558367, 35.50982], [2.961084, 5.54863, 43.736022], [5.755796, 2.689006, 27.367372], [5.745714, 2.662367, 35.50982], [5.737194, 2.675838, 43.647081], [2.891207, 0.379755, 23.424298], [2.84209, 0.193485, 31.430063], [2.849714, 0.201563, 39.597283], [2.795943, 0.26833, 47.680287], [0.055942, 3.105023, 31.413715], [0.046286, 3.097563, 39.597283], [-0.06083, 3.199721, 47.992935]]}}, "run_times": ["r²SCAN relaxation of a strained layer in the DFT code, 4 runs (20 atoms): 34 to 88 s each on 16 vCPUs (AMD EPYC, Intel Xeon).", "r²SCAN bands and permittivity of a strained layer in the DFT code, 2 runs (20 atoms): 98 to 115 s each on 16 vCPUs (AMD EPYC, Intel Xeon).", "r²SCAN, HSE06, dielectric-dependent hybrid and spin–orbit levels of a strained layer in the DFT code, 2 runs (20 atoms): 124 to 171 s each on 16 vCPUs (AMD EPYC).", "r²SCAN relaxation of the superlattice (120 atoms): 308 s on 16 vCPUs (AMD EPYC)."]}